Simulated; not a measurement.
{"formula": "MgGa2GeN4", "space_group": "I-42m", "property": "surface energy and band edges", "of": {"face": "(1 0 1)", "termination": "half a plane of Mg, with N at 0.58 Å beneath it as cut"}, "method": {"name": "r²SCAN on a slab, with HSE06 for the band edges that are marked so", "program": "dft", "known_error": "In our tests on ten faces, ionisation energies were on average 0.4 eV off in HSE06 and 0.8 in r²SCAN, and up to 1.1 and 1.7 too low (MgO), and seven faces' affinities 0.3 and 0.4 eV off on average, and up to 0.9 and 1.2; the surface energy is untested."}, "notes": ["The band edges are the crystal's own, and leave out the face's states in the gap.", "The cut leaves half of one plane on each side, and a face that ends in a whole plane can have very different values.", "The cut breaks 8.8 Ga–N (1.96 Å) and 8.8 Mg–N (2.06 Å) bonds per nm², for the two new faces together.", "The slab is bare and stoichiometric. A learned potential (PET-OMat) chose its cut and starting positions, from which r²SCAN relaxed it, with its middle held. A reconstruction may have been missed.", "The remaining notes are on the crystal's structure and ground state.", "The gap in r²SCAN is typically 20 to 30% too narrow, by our tests."], "structure": {"cell": {"a": 4.574, "c": 8.815}, "sites": [["Mg", "2a", 0, 0, 0], ["Ga", "4d", 0, 0.5, 0.25], ["Ge", "2b", 0, 0, 0.5], ["N", "8i", 0.2319, 0.2319, 0.3742]], "relaxed_in": "r²SCAN", "starting_structure": "a calculated one from the Alexandria database", "slab": {"atoms": 80, "thickness_A": 20.3, "surface_cell": {"a": 4.57, "b": 9.93, "gamma": 90.0}}}, "values": {"surface_energy_J_per_m2": 2.57, "ionisation_energy_eV": 5.57, "electron_affinity_eV": 2.95, "ionisation_energy_hse06_eV": 6.04, "electron_affinity_hse06_eV": 2.61, "gap_at_face_eV": 1.33, "filled_surface_states_above_valence_top_eV": 0.71, "empty_surface_states_below_conduction_bottom_eV": 0.58, "tensile_surface_stress_averaged_over_directions_N_per_m": 1.0, "outer_atoms_move_out_from_slab_middle_A": {"Mg": -0.31}}, "ground_state": {"method": "r²SCAN", "program": "dft", "energy_above_hull_meV_per_atom": 24, "magnetic_order": "none"}, "run_times": {"this_property": ["The learned potential PET-OMat, first guess at the structure, which DFT may not use (8 atoms): 7 s on 4 vCPUs (Intel Xeon).", "The learned potential PET-OMat, screening and relaxations of candidate slabs, 3 runs (at most 128 atoms): from 48 s (1 face) to 9.0 min (13 faces) on 16 vCPUs (AMD EPYC), summing to 11 min.", "r²SCAN single point, 4 runs: from 8 s (8 atoms, 128 k-points) to 89 s (48 atoms, 16 k-points, cell with vacuum) on 4 vCPUs (Intel Xeon), summing to 3.2 min.", "r²SCAN relaxation in a fixed cell, 2 runs (9 k-points, cell with vacuum): 33 s (48 atoms, 4 steps) and 67 s (32 atoms, 5 steps) on 4 vCPUs.", "r²SCAN single point with band energies, 2 runs: 6 s (8 atoms, 5×5×5 k-mesh, bands at 1 k-point) and 2.5 min (48 atoms, 16 k-points, bands at 24 k-points, cell with vacuum) on 4 vCPUs (Intel Xeon).", "r²SCAN single point with band energies, 2 runs (cell with vacuum): 42 s (40 atoms, 25 k-points, bands at 28 k-points) and 90 s (80 atoms, 15 k-points, bands at 18 k-points) on 16 vCPUs (Intel Xeon).", "HSE06 single point with band energies (8 atoms, 5×5×5 k-mesh, bands at 1 k-point): 14 s on 16 vCPUs (AMD EPYC).", "r²SCAN single point, 11 runs: from 6 s (8 atoms, 120 k-points) to 2.4 min (8 atoms, 1,920 k-points) on 4 vCPUs, summing to 7.3 min.", "r²SCAN single point, 5 runs (cell with vacuum): from 28 s (48 atoms, 15 k-points) to 3.4 min (40 atoms, 120 k-points) on 16 vCPUs (Intel Xeon), summing to 6.9 min.", "HSE06 single point, 3 runs (cell with vacuum): from 15 s (24 atoms, 9 k-points) to 1.9 min (48 atoms, 6 k-points) on 16 vCPUs (Intel Xeon), summing to 3.7 min.", "r²SCAN relaxation in a fixed cell, 4 runs (cell with vacuum): from 17 s (24 atoms, 16 k-points, 4 steps) to 55 s (80 atoms, 8 k-points, 5 steps) on 16 vCPUs (Intel Xeon), summing to 2.2 min.", "r²SCAN single point with band energies (8 atoms, 75 k-points, bands at 1 k-point): 4 s on 4 vCPUs (Intel Xeon 6975P-C).", "Together these used 8.0 vCPU-hours.", "These runs were for 5 cuts of its faces together."]}}